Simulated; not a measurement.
{"formula": "AgAsO3", "space_group": "C2/m", "property": "spin–orbit splittings at the band edges", "method": {"name": "r²SCAN with spin–orbit coupling", "program": "dft", "known_error": "In our tests on 11 semiconductors with no atom heavier than tellurium, r²SCAN's split-off energies were typically 5% under the measured ones (in Carrier and Wei, arXiv:cond-mat/0403409), while its gaps are usually too narrow, and its spin splittings have had only one test against measurement (Sakano et al., arXiv:1205.3005)."}, "notes": ["The bands, and so the gap, were made self-consistent with spin–orbit coupling, with no atom moved.", "The crystal has an inversion, which with time reversal keeps every level twofold, so no band's spins are split.", "The remaining notes are on the crystal's structure and ground state.", "r²SCAN puts Cu's and Ag's filled d levels too high, so such a compound's gap is typically 0.8 to 1.5 eV too narrow, and can close."], "caution": "The crystal's structure or ground state is in some doubt; see the notes after the results.", "values": {"r²SCAN_gap_without_the_coupling_eV": 0.87, "r²SCAN_gap_with_the_coupling_eV": 0.84, "valence_top_at": "Γ", "conduction_bottom_at": "Γ", "valence_spin_splitting_meV": 0, "valence_spin_splitting_coefficient_α_eV_Å": 0, "conduction_spin_splitting_meV": 0, "conduction_spin_splitting_coefficient_α_eV_Å": 0}, "structure": {"cell": {"a": 4.998, "b": 8.443, "c": 6.243, "beta": 112.3}, "sites": [["Ag", "4i", 0.2101, 0, 0.4165], ["As", "4g", 0, 0.3299, 0], ["O", "4i", 0.3041, 0, 0.8196], ["O", "8j", 0.2218, 0.3085, 0.8219]], "relaxed_in": "r²SCAN", "starting_structure": "a calculated one from the Open Quantum Materials Database"}, "ground_state": {"method": "r²SCAN", "program": "dft", "energy_above_hull_meV_per_atom": 7, "magnetic_order": "none"}, "notes_on_the_results": {"notes": ["Without the coupling, neither edge is a threefold level that lies clear of the other bands, so no split-off energy is given.", "The remaining notes are on the crystal's structure and ground state.", "The crystal lies 7 meV per atom above another structure of this formula, one from the Materials Project in space group R-3."]}, "run_times": {"this_property": ["r²SCAN+SOC single point with band energies (10 atoms, 135 k-points, with a search for the band edges over many further k-points): 14 s on 16 vCPUs (AMD EPYC)."]}}